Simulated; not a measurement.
{"material": "amorphous Al₇₈Hf₂₂ oxide", "family": "amorphous high-κ oxides", "design": {"base": "Al", "second": "Hf", "second_percent": 22, "third": null, "third_percent": 0, "fourth": null, "fourth_percent": 0, "nitrogen": 0}, "nominal_atomic_percent": {"Al": 29.89, "Hf": 8.43, "O": 61.69}, "method": "One cell of this glass, which learned potentials quenched from the melt and DFT then relaxed. One cell's values scatter about the glass's. Springs kept the hot anions from pairing. So fast a quench leaves more disorder than a real glass has, and the composition may really crystallise or unmix. VASP then calculated the cells in r²SCAN+rVV10 at one k-point, without spin. A cell counts as relaxed if no force is over 0.15 eV/Å. A learned potential proposes how the ions follow a strain or a field, and directions in which it slides are pinned. That can leave one cell's modulus a fifth too high. The moduli are Voigt's averages, an upper bound. Neighbours are counted within 1.32 times the cation's usual distance to its three nearest anions, and their means are over the cations. The mean bond length averages each kind of bond's median. The formation energy is from the elements' crystals and molecules, whose runs had their own cutoff and k-meshes, with no correction. The electrons' responses are plain r²SCAN's. The spectrum is of independent electrons on a finer mesh, with the empty bands raised by HSE06's shift. Tauc's line is fitted where α is 30,000 to 200,000 per cm, and no gap is given where it ends well below the cells' lowest transitions. The index is at 633 nm, from ε∞ in a finite field, with that spectrum's dispersion.", "check_against_measurements": {"summary": "Against measurements on dense films and bulk glasses of oxides and oxynitrides, this method's mean error, and its root-mean-square error in a change, were: density 1% low and 5% (45 cases); Young's modulus 18% low and 21% (29 cases); index 1% high and 3% (34 cases); dielectric constant κ 3% low and 37% (76 cases); Tauc gap 13% low and 23% (31 cases, and 1 with no value). Over amorphous materials of all sorts, they were 1% high and 2% for 50 bond lengths, and 1% high and 13% for 53 coordination numbers. No formation energy or thermal conductivity was compared.", "properties": {"density": {"bar": "met", "least_change_taken_as_resolved": "12%"}, "Young's modulus": {"bar": "missed, with an error in a change of 21% (23% among films), against a bar of 11% and 64% for predicting no change", "least_change_taken_as_resolved": "26%"}, "refractive index": {"bar": "missed, with an error in a change of 4.1% among films, against a bar of 3.5% and 19% for predicting no change", "least_change_taken_as_resolved": "7%"}, "dielectric constant κ": {"bar": "missed, with an error in a change of 37% (45% among films), against a bar of 15% and 90% for predicting no change", "least_change_taken_as_resolved": "57%"}, "Tauc gap": {"bar": "missed, with an error in a change of 23%, against a bar of 9% and 39% for predicting no change", "least_change_taken_as_resolved": "26%"}, "mean bond length": {"bar": "missed, with an error in a change of 2.7% among films, against a bar of 2% and 22% for predicting no change", "least_change_taken_as_resolved": "4%"}, "mean coordination number": {"bar": "missed, with an error in a change of 13% (15% among films), against a bar of 10% and 69% for predicting no change", "least_change_taken_as_resolved": "17%"}}}, "atoms_in_the_cell": {"Al": 30, "Hf": 8, "O": 61}, "density_g_per_cm3": 4.759, "youngs_modulus_gpa": 140.04, "mean_coordination": 4.868, "mean_bond_length_angstrom": 1.869, "formation_energy_ev_per_atom": -3.327, "bulk_modulus_gpa": 124.85, "shear_modulus_gpa": 53.326, "failures": [], "structure_from_the_learned_potential": {"cubic_cell_side_angstrom": 10.394, "positions_angstrom": {"Al": [[5.853, 4.12, 9.116], [0.236, 3.448, 3.771], [3.625, 6.567, 2.729], [1.037, 5.624, 9.774], [7.482, 8.715, 0.256], [0.814, 0.251, 7.632], [4.507, 7.372, 5.276], [6.516, 5.353, 3.572], [9.492, 6.734, 4.407], [5.125, 1.623, 7.843], [0.992, 0.517, 4.847], [7.652, 9.393, 4.797], [2.419, 3.322, 8.451], [0.263, 7.471, 7.372], [0.477, 5.735, 2.31], [0.04, 2.732, 6.644], [9.991, 9.099, 2.556], [3.171, 2.245, 3.585], [3.07, 0.772, 9.856], [5.764, 4.71, 6.421], [1.861, 8.413, 5.024], [7.859, 2.985, 5.189], [3.332, 6.339, 7.912], [2.052, 3.249, 1.044], [8.263, 6.69, 1.651], [4.996, 3.869, 1.526], [8.574, 4.907, 7.952], [8.934, 4.092, 0.11], [5.441, 0.657, 4.91], [10.331, 1.243, 0.206]], "Hf": [[7.397, 7.646, 7.087], [8.374, 1.294, 2.418], [4.603, 9.603, 2.465], [2.56, 4.812, 5.365], [8.269, 0.025, 8.302], [5.96, 0.885, 0.118], [3.735, 9.361, 7.502], [4.907, 7.061, 0.123]], "O": [[0.9, 9.478, 3.861], [2.316, 5.836, 3.635], [5.503, 8.162, 6.495], [5.103, 6.428, 3.819], [3.459, 8.324, 4.091], [1.495, 6.729, 8.459], [1.283, 2.235, 7.734], [10.074, 0.263, 1.627], [3.504, 3.032, 2.033], [4.001, 7.806, 8.836], [8.817, 8.333, 1.289], [5.844, 9.133, 0.836], [4.382, 5.747, 6.172], [3.766, 7.945, 1.611], [7.602, 9.809, 6.517], [6.77, 1.377, 8.547], [8.684, 9.997, 3.536], [10.227, 1.054, 6.091], [2.969, 7.651, 6.451], [8.296, 7.782, 5.276], [10.284, 7.379, 2.952], [2.208, 10.136, 8.684], [6.917, 5.667, 7.337], [6.002, 9.522, 4.103], [4.674, 0.59, 6.489], [7.814, 6.452, 3.297], [4.723, 0.048, 8.994], [7.525, 8.579, 8.862], [10.031, 4.597, 9.153], [3.974, 0.483, 0.99], [4.711, 5.486, 9.11], [2.129, 4.185, 9.958], [7.59, 4.311, 9.376], [5.53, 2.996, 0.074], [8.811, 3.487, 6.716], [6.789, 4.395, 5.045], [1.344, 6.322, 0.914], [1.993, 10.006, 6.105], [9.179, 6.535, 7.558], [9.97, 0.904, 8.925], [9.268, 5.356, 1.236], [6.876, 1.598, 4.975], [9.146, 2.481, 0.792], [0.902, 3.875, 2.175], [6.423, 4.093, 2.42], [4.088, 0.788, 3.766], [1.656, 1.682, 0.274], [3.668, 2.171, 8.813], [1.442, 1.878, 3.814], [0.568, 7.242, 5.598], [5.536, 3.365, 7.494], [4.327, 5.529, 1.389], [9.037, 2.614, 3.859], [2.582, 4.715, 7.418], [6.46, 1.096, 2.07], [10.027, 5.133, 3.89], [6.888, 6.884, 0.483], [0.89, 3.705, 5.465], [7.855, 0.098, 0.035], [10.154, 9.139, 7.665], [3.685, 3.378, 4.805]]}}, "structure_relaxed_by_dft": {"cubic_cell_side_angstrom": 10.389, "positions_angstrom": {"Al": [[5.849, 4.124, 9.11], [0.232, 3.442, 3.77], [3.622, 6.582, 2.726], [1.038, 5.624, 9.779], [7.48, 8.708, 0.248], [0.813, 0.26, 7.635], [4.503, 7.369, 5.272], [6.509, 5.35, 3.561], [9.488, 6.727, 4.409], [5.117, 1.625, 7.834], [0.986, 0.515, 4.843], [7.651, 9.379, 4.802], [2.421, 3.318, 8.451], [0.263, 7.471, 7.374], [0.508, 5.734, 2.329], [0.042, 2.732, 6.645], [9.987, 9.099, 2.555], [3.171, 2.245, 3.582], [3.06, 0.763, 9.849], [5.758, 4.711, 6.416], [1.859, 8.406, 5.017], [7.855, 2.996, 5.177], [3.329, 6.341, 7.915], [2.05, 3.243, 1.044], [8.279, 6.696, 1.648], [4.991, 3.868, 1.526], [8.571, 4.905, 7.949], [8.929, 4.093, 0.112], [5.437, 0.661, 4.904], [10.319, 1.246, 0.218]], "Hf": [[7.398, 7.642, 7.09], [8.35, 1.287, 2.418], [4.629, 9.616, 2.455], [2.558, 4.82, 5.365], [8.275, 0.029, 8.303], [5.947, 0.885, 0.102], [3.728, 9.358, 7.488], [4.908, 7.075, 0.125]], "O": [[0.901, 9.472, 3.855], [2.304, 5.835, 3.618], [5.504, 8.155, 6.49], [5.098, 6.422, 3.818], [3.456, 8.313, 4.091], [1.49, 6.723, 8.457], [1.291, 2.227, 7.725], [10.067, 0.271, 1.638], [3.503, 3.029, 2.028], [3.997, 7.81, 8.832], [8.817, 8.341, 1.284], [5.84, 9.116, 0.81], [4.377, 5.746, 6.167], [3.779, 7.958, 1.614], [7.61, 9.8, 6.517], [6.76, 1.375, 8.535], [8.671, 9.986, 3.534], [10.221, 1.053, 6.093], [2.96, 7.644, 6.45], [8.289, 7.768, 5.274], [10.268, 7.373, 2.948], [2.202, 10.129, 8.676], [6.911, 5.66, 7.341], [6.003, 9.516, 4.112], [4.664, 0.591, 6.477], [7.806, 6.449, 3.287], [4.722, 0.039, 8.978], [7.53, 8.574, 8.858], [10.028, 4.595, 9.149], [3.971, 0.48, 0.977], [4.7, 5.484, 9.108], [2.127, 4.18, 9.958], [7.587, 4.3, 9.368], [5.526, 2.999, 0.073], [8.808, 3.492, 6.706], [6.789, 4.405, 5.042], [1.366, 6.318, 0.923], [1.989, 10.002, 6.099], [9.173, 6.533, 7.554], [9.97, 0.913, 8.929], [9.282, 5.359, 1.233], [6.865, 1.611, 4.966], [9.127, 2.481, 0.799], [0.906, 3.871, 2.18], [6.417, 4.062, 2.434], [4.091, 0.791, 3.758], [1.652, 1.677, 0.278], [3.667, 2.164, 8.814], [1.444, 1.877, 3.816], [0.563, 7.243, 5.596], [5.522, 3.368, 7.489], [4.346, 5.536, 1.394], [9.034, 2.606, 3.858], [2.585, 4.709, 7.415], [6.429, 1.043, 2.075], [10.021, 5.127, 3.898], [6.895, 6.873, 0.485], [0.896, 3.701, 5.465], [7.851, 0.103, 0.032], [10.146, 9.139, 7.671], [3.683, 3.382, 4.798]]}}, "run_times": ["melt and quench on the learned potential PET-MAD-S 1.6 (with VASP's single points, to correct its pressure), 6 runs (99 to 102 atoms): 4,713 to 5,421 s each on 4 vCPUs (AMD EPYC, Intel Xeon).", "r²SCAN+rVV10 relaxation in VASP, 6 runs (99 to 102 atoms): 201 to 443 s each on 16 vCPUs (AMD EPYC, Intel Xeon).", "r²SCAN response to a field in VASP, 4 runs (99 to 102 atoms): 662 to 1,265 s each on 16 vCPUs (AMD EPYC).", "r²SCAN+rVV10 force constants in VASP, 4 runs (99 to 102 atoms): 501 to 636 s each on 16 vCPUs (AMD EPYC).", "r²SCAN+rVV10 elastic constants in VASP, 6 runs (99 to 102 atoms): 636 to 1,034 s each on 16 vCPUs (AMD EPYC, Intel Xeon).", "HSE06 levels in VASP, 4 runs (99 to 102 atoms): 103 to 195 s each on 16 vCPUs (AMD EPYC, Intel Xeon).", "r²SCAN optical spectrum in VASP, 4 runs (99 to 102 atoms): 310 to 731 s each on 16 vCPUs (AMD EPYC, Intel Xeon)."]}